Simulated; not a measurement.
{"formula": "La5Au3", "space_group": "P6_3/mcm", "property": "plasma frequency and Fermi velocity", "method": {"name": "r²SCAN", "program": "The DFT code and BoltzTraP2 26.3.1", "known_error": "In our tests on 28 metals, its plasma frequencies missed the measured ones by 13% in the median and were mostly too high, most of all in the magnets Fe and FeSn, at 1.7 and 2.6 times the measured."}, "notes": ["BoltzTraP2 interpolated the bands from 4563 irreducible k-points. The sums over the Fermi surface are at 300 K, without spin–orbit coupling. The plasma frequency is Drude's, unscreened. All electrons are taken to have one mean free path λ, which isn't calculated. Correlations that make electrons heavier are left out."], "structure": {"cell": {"a": 8.886, "c": 7.053}, "sites": [["La", "4d", "1/3", "2/3", 0], ["La", "6g", 0.2442, 0, 0.25], ["Au", "6g", 0.6031, 0, 0.25]], "relaxed_in": "r²SCAN", "starting_structure": "a calculated one from the Alexandria database"}, "values": {"plasma_frequency_eV": 2.27, "rms_fermi_velocity_1e5_m_per_s": 2.5, "resistivity_times_mean_free_path_1e-16_ohm_m2": 26.6, "lowest_plasma_frequency_eV": 1.97, "highest_plasma_frequency_eV": 2.78, "resistivity_times_mean_free_path_along_best_axis_1e-16_ohm_m2": 20.1, "resistivity_times_mean_free_path_along_worst_axis_1e-16_ohm_m2": 31.6}, "ground_state": {"method": "r²SCAN", "program": "dft", "energy_above_hull_meV_per_atom": 41, "magnetic_order": "none"}, "notes_on_the_results": {"notes": ["The plasma frequency is 1.97 eV in the ab plane and 2.78 along c, with a root mean square of 2.27. On their own k-mesh, these sums have 0.95 states per eV and atom at the Fermi level.", "The resistivity times λ is 31.6 × 10⁻¹⁶ Ω m² in the ab plane and 20.1 along c, with a harmonic mean of 26.6."]}, "run_times": {"this_property": ["r²SCAN single point with band energies, 17 runs (16 atoms, 150 k-points): from 10 s (bands at 24 k-points) to 3.3 min (bands at 1,141 k-points) on 16 vCPUs, summing to 32 min.", "BoltzTraP2, band interpolation and Boltzmann transport, 6 runs (16 atoms, 14 bands): from 3 s (24 irreducible k-points) to 37 s (1,710 irreducible k-points) on 4 vCPUs (AMD EPYC), summing to 61 s.", "BoltzTraP2, band interpolation and Boltzmann transport (16 atoms, 14 bands, 4,563 irreducible k-points): 2.6 min on 32 vCPUs (AMD EPYC).", "Together these used 9.9 vCPU-hours."]}}